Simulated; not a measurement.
{"formula": "Sr3In(BO3)3", "space_group": "R-3", "property": "phonon spectrum", "method": {"name": "harmonic phonons by finite displacements in r²SCAN", "program": "The DFT code for the forces and phonopy 4.13 for the interpolation, with our own scripts for the force constants and sums", "known_error": "In our tests of r²SCAN on insulators without moments, the highest optical frequency at Γ, without any longitudinal shift, was typically 1.3% from the measured one (91 crystals) and the entropy at 298 K 1.2% (62), with nine in ten within about 6 and 4%, but one soft polar mode was 30% too low."}, "notes": ["The force constants are from frozen waves at 4 distinct wavevectors, on a superlattice that is at least 15 Å across.", "The LO–TO splitting is from Born charges and ε∞ found by perturbation theory with r²SCAN.", "The optical frequencies at Γ are without the shift of the longitudinal modes.", "The sums over the modes are given whether or not the crystal survives to each temperature, and leave out anharmonicity and thermal expansion.", "An instability between the calculated wavevectors could be missed, as could a weak one to a uniform strain.", "The Debye temperature is that of a Debye spectrum with the same mean frequency, and can lie far from the usual one, which rests on the sound waves.", "The dispersion's lines are in the reciprocal axes of the conventional cell, and run from Γ up to the wave that doubles the primitive cell. A point with * is interpolated, which is least sure for the lowest branches, and can make a real mode imaginary. At ζ = 0 the longitudinal modes have their shift for that direction. Only the lowest and the highest modes are listed, and … stands for the rest.", "Wavevectors q are in the reciprocal axes of the conventional cell. After ≡ comes the shortest equivalent one.", "The remaining notes are on the crystal's structure and ground state.", "The gap in r²SCAN is typically 20 to 30% too narrow, by our tests."], "structure": {"cell": {"a": 12.188, "c": 9.195}, "sites": [["Sr", "18f", 0.0398, 0.4696, 0.3071], ["In", "3a", 0, 0, 0], ["In", "3b", 0, 0, 0.5], ["B", "18f", 0.0566, 0.1944, 0.2348], ["O", "18f", 0.0055, 0.2634, 0.1825], ["O", "18f", 0.0327, 0.8768, 0.1457], ["O", "18f", 0.0518, 0.1711, 0.383]], "relaxed_in": "r²SCAN", "starting_structure": "a calculated one from the Materials Cloud three-dimensional crystals database, as copied in the data set Massive Atomic Diversity"}, "values": {"has_imaginary_modes": false, "highest_frequency_cm-1": 1359, "optical_frequencies_at_gamma_cm-1": [96, 96, 96, 100, 102, 102, 107, 117, 117, 120, 133, 133, 133, 139, 139, 139, 152, 156, 163, 163, 175, 175, 188, 188, 189, 193, 193, 198, 200, 200, 205, 205, 217, 226, 226, 229, 229, 241, 246, 258, 265, 272, 272, 272, 272, 293, 293, 305, 305, 342, 342, 352, 353, 355, 355, 389, 419, 575, 575, 577, 579, 579, 585, 601, 606, 606, 606, 616, 616, 750, 750, 756, 765, 765, 767, 926, 930, 930, 934, 934, 938, 1186, 1186, 1200, 1225, 1225, 1296, 1298, 1298, 1303, 1303, 1315, 1316], "highest_longitudinal_frequency_at_gamma_cm-1": 1356, "frequencies_at_zone_boundary_cm-1": {"q = (1/2, 0, 1/2)": [62, 74, 74, 79, 94, 95, 98, 101, 107, 112, 115, 117, 122, 126, 129, 134, 136, 139, 140, 145, 153, 157, 165, 167, 168, 174, 181, 185, 190, 195, 198, 205, 209, 209, 216, 219, 221, 225, 233, 238, 242, 244, 258, 258, 277, 286, 291, 297, 303, 305, 310, 310, 341, 341, 351, 352, 358, 370, 394, 418, 573, 574, 577, 578, 583, 584, 601, 604, 611, 613, 614, 615, 749, 754, 758, 766, 767, 767, 926, 929, 931, 933, 935, 937, 1198, 1205, 1210, 1211, 1260, 1263, 1286, 1300, 1308, 1322, 1328, 1353], "q = (0, 1/2, 1) ≡ (1/2, 1/2, 0)": [66, 76, 80, 87, 90, 95, 97, 101, 108, 108, 112, 115, 121, 123, 131, 132, 136, 137, 148, 149, 158, 158, 162, 164, 171, 174, 176, 179, 186, 191, 195, 204, 207, 212, 219, 226, 227, 231, 234, 245, 245, 247, 254, 255, 272, 274, 286, 288, 295, 307, 314, 331, 338, 342, 343, 351, 370, 371, 386, 418, 571, 577, 577, 579, 586, 588, 601, 606, 607, 609, 614, 616, 749, 752, 759, 766, 767, 773, 927, 928, 929, 935, 936, 937, 1188, 1188, 1201, 1221, 1225, 1278, 1295, 1300, 1304, 1325, 1335, 1352], "q = (0, 0, 3/2) ≡ (0, 1, 1/2)": [71, 71, 80, 87, 87, 90, 98, 98, 100, 106, 106, 115, 125, 125, 127, 134, 134, 146, 150, 150, 153, 155, 155, 168, 175, 175, 180, 186, 190, 196, 196, 200, 200, 212, 212, 230, 230, 232, 232, 239, 248, 248, 250, 269, 269, 277, 277, 308, 308, 311, 311, 311, 344, 347, 347, 350, 350, 373, 381, 423, 574, 574, 579, 579, 587, 590, 602, 602, 608, 610, 610, 614, 750, 750, 758, 767, 770, 770, 927, 927, 928, 934, 937, 937, 1201, 1201, 1209, 1209, 1236, 1244, 1293, 1293, 1319, 1336, 1336, 1343]}, "dispersion_cm-1": {"(ζ, 0, 0)": {"ζ = 0": [0, 0, 0, 96, 96, 100, 101, 102, 102, 107, 117, 118, 120, 133, 133, 133, 139, 139, 141, "…", 1298, 1298, 1303, 1315, 1316, 1356], "ζ = 3/4*": [64, 76, 87, 90, 92, 95, 96, 101, 103, 108, 110, 116, 120, 122, 125, "…", 1295, 1311, 1323, 1334, 1353], "ζ = 3/2": [66, 76, 80, 87, 90, 95, 97, 101, 108, 108, 112, 115, 121, 123, 131, "…", 1300, 1304, 1325, 1335, 1352]}, "(ζ, ζ, 0)": {"ζ = 0": [0, 0, 0, 96, 96, 100, 101, 102, 102, 107, 117, 118, 120, 133, 133, 133, 139, 139, 141, "…", 1298, 1298, 1303, 1315, 1316, 1356], "ζ = 1/3*": [50, 57, 84, 90, 93, 96, 97, 102, 104, 107, 114, 115, 120, 124, 124, "…", 1299, 1305, 1321, 1335, 1351], "ζ = 1/2": [66, 76, 80, 87, 90, 95, 97, 101, 108, 108, 112, 115, 121, 123, 131, "…", 1300, 1304, 1325, 1335, 1352]}, "(0, 0, ζ)": {"ζ = 0": [0, 0, 0, 96, 96, 96, 101, 102, 102, 107, 117, 117, 129, 133, 133, 133, 139, 139, 139, 153, 156, 163, 163, "…", 1296, 1298, 1298, 1303, 1303, 1315, 1348], "ζ = 3/4*": [80, 80, 85, 88, 88, 90, 96, 96, 100, 106, 106, 118, 125, 126, 126, 140, 141, 141, 147, 151, 151, 157, "…", 1289, 1289, 1297, 1309, 1323, 1323, 1359], "ζ = 3/2": [71, 71, 80, 87, 87, 91, 98, 98, 100, 106, 106, 115, 125, 125, 127, 134, 134, 146, 150, 150, 153, 155, 155, "…", 1244, 1293, 1293, 1319, 1336, 1336, 1343]}}, "density_of_states": {"bin_width_cm-1": 100, "percent_of_modes": [8, 25, 18, 11, 1, 6, 6, 6, 0, 6, 0, 2, 6, 4]}, "mean_frequency_cm-1": 468, "mean_frequency_by_element_cm-1": {"Sr": 136, "In": 175, "B": 900, "O": 467}, "debye_temperature_of_the_mean_frequency_K": 898, "widest_gap_cm-1": 248, "branch_groups": [{"branches": 52, "range_cm-1": [0, 331], "kinetic_energy_percent": {"O": 50, "Sr": 34}}, {"branches": 7, "range_cm-1": [338, 407], "kinetic_energy_percent": {"O": 80, "In": 11}}, {"branches": 1, "range_cm-1": [416, 423], "kinetic_energy_percent": {"O": 89}}, {"branches": 6, "range_cm-1": [571, 590], "kinetic_energy_percent": {"O": 91}}, {"branches": 6, "range_cm-1": [600, 618], "kinetic_energy_percent": {"O": 90}}, {"branches": 6, "range_cm-1": [749, 773], "kinetic_energy_percent": {"B": 77, "O": 23}}, {"branches": 6, "range_cm-1": [926, 938], "kinetic_energy_percent": {"O": 99}}, {"branches": 11, "range_cm-1": [1186, 1337], "kinetic_energy_percent": {"B": 73, "O": 27}}, {"branches": 1, "range_cm-1": [1343, 1359], "kinetic_energy_percent": {"B": 71, "O": 29}}], "zero_point_energy_meV_per_atom": 87.0, "vibrational_free_energy_meV_per_atom": {"50 K": 87, "100 K": 85, "200 K": 76, "298 K": 59, "600 K": -23, "1000 K": -185}, "vibrational_entropy_J_per_K_mol_atoms": {"50 K": 1.3, "100 K": 5.2, "200 K": 12.9, "298 K": 19.1, "600 K": 32.7, "1000 K": 44.3}, "isochoric_heat_capacity_J_per_K_mol_atoms": {"50 K": 3.2, "100 K": 8.3, "200 K": 13.9, "298 K": 17.0, "600 K": 21.6, "1000 K": 23.5}, "isochoric_specific_heat_at_298_K_J_per_g_K": 0.491, "mean_on_site_force_constant_N_per_m": {"Sr": 115, "In": 281, "B": 618, "O": 301}, "rms_displacement_along_one_axis_at_298_K_Å": {"Sr": 0.085, "In": 0.07, "B": 0.077, "O": 0.094}, "rms_displacement_along_one_axis_at_0_K_Å": {"Sr": 0.041, "In": 0.033, "B": 0.052, "O": 0.059}, "rms_displacement_by_axis_at_298_K_Å": {"Sr": {"c": 0.081, "perpendicular to c": 0.087}, "In": {"c": 0.067, "perpendicular to c": 0.071}, "B": {"c": 0.074, "perpendicular to c": 0.078}, "O": {"c": 0.086, "perpendicular to c": 0.097}}}, "ground_state": {"method": "r²SCAN", "program": "dft", "energy_above_hull_meV_per_atom": 0, "magnetic_order": "none"}, "notes_on_the_results": {"notes": ["The zone's boundary is listed only where a wave doubles the cell. The softest mode there has 60% of its kinetic energy on Sr, 20% on O and 17% on In."]}, "run_times": {"this_property": ["r²SCAN single point (32 atoms, 32 k-points): 21 s on 4 vCPUs (AMD EPYC).", "r²SCAN single point, 149 runs: from 10 s (32 atoms, 32 k-points) to 35 s (64 atoms, 16 k-points) on 16 vCPUs (AMD EPYC), summing to 55 min.", "r²SCAN DFPT permittivity and Born charges with their ground state (32 atoms, 3×3×3 k-mesh, further k-points of its own for the field's response): 15 s on 16 vCPUs (AMD EPYC).", "phonopy, phonon spectrum and thermal properties from given force constants (32 atoms): 10 s on 4 vCPUs (AMD EPYC).", "phonopy, phonon density of states from given force constants (32 atoms): 4 s on 4 vCPUs (AMD EPYC).", "phonopy, phonon dispersion from given force constants (32 atoms): 3 s on 4 vCPUs (AMD EPYC).", "Together these used 15 vCPU-hours."]}}